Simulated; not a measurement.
{"formula": "ZrCuAu", "space_group": "P-6m2", "property": "relaxed structure and formation energy", "method": {"name": "r²SCAN", "program": "our DFT code", "known_error": "On alloys and other crystals with few anions or none in our tests, it missed measured formation enthalpies by 0.05 eV per atom and volumes by 1.5% on average. Its competing phases and elements may have used any of our builds. Put on one zero, their energies agreed within 0.13 meV per atom in nine of ten, but about one magnetic run in fifty ended in another state."}, "notes": ["A learned potential took the relaxation's first steps, and DFT finished it. No distortion of lower symmetry was looked for, except any that an order of spins or orbitals brings, so the crystal may be unstable against one.", "The values with spin–orbit coupling rest on a further run, with no atom moved. All the others leave it out. In our tests on six compounds, our DFT code and VASP differed by 0.01 eV per atom on average in the coupling's effect on the formation energy.", "The hull is built from a list of measured and predicted phases of these elements, in the same method. Most of those were relaxed by a learned potential and then loosely by DFT, which in a few left the potential's cell as it was.", "In our tests the cohesive energies of 22 transition metals missed by 0.4 eV per atom on average, and a compound carries its elements' errors in proportion.", "The states at the Fermi level are averaged over about 0.1 eV.", "The formation energy is relative to ω-Zr (lower in r²SCAN than its usual form), fcc Cu and fcc Au.", "Our list of phases has no other structure of this formula, so none was compared."], "structure": {"cell": {"a": 4.481, "c": 2.919}, "sites": [["Zr", "1a", 0, 0, 0], ["Cu", "1d", "1/3", "2/3", 0.5], ["Au", "1f", "2/3", "1/3", 0.5]], "relaxed_in": "r²SCAN", "before_relaxation": {"source": "a calculated one from the Alexandria database", "space_group": "P-6m2", "cell": {"a": 4.531, "c": 2.933}, "sites": [["Zr", "1a", 0, 0, 0], ["Cu", "1d", "1/3", "2/3", 0.5], ["Au", "1f", "2/3", "1/3", 0.5]]}}, "values": {"formation_energy_eV_per_atom": -0.392, "energy_above_hull_meV_per_atom": 55, "cohesive_energy_eV_per_atom": 4.73, "band_gap_eV": 0.0, "states_at_fermi_level_per_eV_per_atom": 0.59, "unenhanced_sommerfeld_coefficient_mJ_per_K2_per_mol_of_atoms": 1.39, "density_g_per_cm3": 11.51, "volume_Å3_per_atom": 16.92, "magnetic_order": "none", "formation_energy_with_spin_orbit_eV_per_atom": -0.42, "band_gap_with_spin_orbit_eV": 0.0, "states_at_fermi_level_with_spin_orbit_per_eV_per_atom": 0.58, "dimensions_of_bonding": 3, "is_polar": false, "nearest_neighbours_Å": {"Cu–Au": 2.59, "Zr–Zr": 2.92}, "neighbours": {"Zr": "2 Zr at 2.92 Å, 6 Cu at 2.97 Å and 6 Au at 2.97 Å", "Cu": "3 Au at 2.59 Å, 2 Cu at 2.92 Å and 6 Zr at 2.97 Å", "Au": "3 Cu at 2.59 Å, 2 Au at 2.92 Å and 6 Zr at 2.97 Å"}, "lowest_mixture_of_other_formulas": [{"formula": "Zr7Au10", "space_group": "Cmce", "share_of_atoms": 0.518, "formation_energy_eV_per_atom": -0.652, "structure_is_by_analogy": true}, {"formula": "Zr14Cu51", "space_group": "P-6", "share_of_atoms": 0.425, "formation_energy_eV_per_atom": -0.176, "structure_is_from": "the Materials Project"}, {"formula": "ZrAu", "space_group": "P4/nmm", "share_of_atoms": 0.057, "formation_energy_eV_per_atom": -0.599, "structure_is_by_analogy": true}], "energy_above_that_mixture_meV_per_atom": 55}, "notes_on_the_results": {"notes": ["No lower state came from starting with parallel or opposed spins. The first, coarse run had moments, which died in the relaxation."]}, "run_times": {"relaxation_and_ground_state": ["The learned potential PET-MAD, first guess at the structure, which DFT may not use (3 atoms): 9 s on 4 vCPUs (Intel Xeon).", "Our DFT code, r²SCAN single point, 8 runs: from 6 s (3 atoms, 200 k-points, spin-polarised) to 30 s (6 atoms, 384 k-points, spin-polarised, light settings) on 4 vCPUs (AMD EPYC), summing to 1.8 min.", "Our DFT code, r²SCAN relaxation, 2 runs (3 atoms, 972 k-points, spin-polarised, 6 steps): 17 to 18 s each on 4 vCPUs (AMD EPYC).", "Our DFT code, r²SCAN relaxation (3 atoms, 5,175 k-points, 7 steps): 11 s on 16 vCPUs (AMD EPYC).", "Our DFT code, r²SCAN single point with band energies (3 atoms, 1,134 k-points, bands at 336 k-points): 14 s on 4 vCPUs (AMD EPYC).", "Our DFT code, r²SCAN single point with density of states (3 atoms, 3,380 k-points): 13 s on 4 vCPUs (AMD EPYC).", "Our DFT code, r²SCAN+SOC single point with density of states (3 atoms, 3,380 k-points): 16 s on 16 vCPUs (AMD EPYC).", "Together these used 19 vCPU-minutes."]}}